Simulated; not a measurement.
{"formula": "ZnCl2", "space_group": "Pna2_1", "property": "Bader charges", "method": {"name": "r²SCAN+rVV10, with Bader's analysis of the density", "program": "our DFT code", "known_error": "In our tests on over 100 crystals, our DFT code's and VASP's mean charges of an element differed by 0.01 e in the median, and by about 0.3 e at most, in perchlorates, where our DFT code's match a calculation with all the electrons."}, "notes": ["A Bader charge is not an oxidation state: in a salt it's usually smaller, and in an alloy it also counts how the atoms share the space.", "Our own script averages the atoms' charges, and gives any maximum of the density on a bond between two like atoms of a non-metal or metalloid to those atoms.", "The remaining notes are on the crystal's structure and ground state.", "The gap of a halide in r²SCAN+rVV10 is typically 25 to 35% too narrow, by our tests."], "values": {"mean_charges_e": {"Zn": 1.18, "Cl": -0.59}, "mean_basin_volumes_Å3": {"Zn": 12.3, "Cl": 30.1}}, "structure": {"cell": {"a": 6.367, "b": 7.518, "c": 6.055}, "sites": [["Zn", "4a", 0.0839, 0.125, 0], ["Cl", "4a", 0.0751, 0.1259, 0.3755], ["Cl", "4a", 0.0807, 0.6268, 0.3744]], "relaxed_in": "r²SCAN+rVV10", "starting_structure": "a calculated one from the Materials Project"}, "ground_state": {"method": "r²SCAN+rVV10", "program": "our DFT code", "energy_above_hull_meV_per_atom": 0, "magnetic_order": "none"}, "run_times": {"this_property": ["Our DFT code, r²SCAN+rVV10 single point with Bader charges (12 atoms, 150 k-points): 35 s on 4 vCPUs (AMD EPYC)."]}}